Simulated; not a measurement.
{"formula": "SrEuZn2O2S2", "space_group": "P3m1", "property": "plasma frequency and Fermi velocity", "method": {"name": "r²SCAN", "program": "The DFT code and BoltzTraP2 26.3.1", "known_error": "In our tests on 28 metals, its plasma frequencies missed the measured ones by 13% in the median and were mostly too high, most of all in the magnets Fe and FeSn, at 1.7 and 2.6 times the measured."}, "notes": ["BoltzTraP2 interpolated the bands from 449 irreducible k-points. The sums over the Fermi surface are at 300 K, without spin–orbit coupling. The plasma frequency is Drude's, unscreened. All electrons are taken to have one mean free path λ, which isn't calculated. Correlations that make electrons heavier are left out.", "r²SCAN puts europium's filled 4f states too high, so the real crystal may be a semiconductor, with no Fermi surface.", "These are the figures of the magnetic order that is given, and can change much with that order.", "The remaining notes are on the crystal's structure and ground state.", "r²SCAN can make the volume of a compound of divalent Eu 5% too small.", "Going by its formulas, the lowest mixture of competing phases holds more trivalent Eu than the crystal does. r²SCAN binds that ion too weakly, and so puts the crystal too low against that mixture, by up to about 50 meV per atom.", "r²SCAN can choose the wrong magnetic order in a metal."], "caution": "Some of these results are doubtful; see the notes after them.", "values": {"plasma_frequency_eV": 0.84, "rms_fermi_velocity_1e5_m_per_s": 1.88, "resistivity_times_mean_free_path_1e-16_ohm_m2": 259, "lowest_plasma_frequency_eV": 0.44, "highest_plasma_frequency_eV": 0.98, "resistivity_times_mean_free_path_along_best_axis_1e-16_ohm_m2": 186, "resistivity_times_mean_free_path_along_worst_axis_1e-16_ohm_m2": null, "spin_polarisation_of_current_percent": 10}, "structure": {"cell": {"a": 3.897, "c": 11.497}, "sites": [["Sr", "1a", 0, 0, 0], ["Eu", "1b", "1/3", "2/3", 0.5033], ["Zn", "1c", "2/3", "1/3", 0.2719], ["Zn", "1c", "2/3", "1/3", 0.7677], ["O", "1c", "2/3", "1/3", 0.4371], ["O", "1c", "2/3", "1/3", 0.9321], ["S", "1a", 0, 0, 0.6944], ["S", "1b", "1/3", "2/3", 0.1998]], "relaxed_in": "r²SCAN", "starting_structure": "a calculated one from the Open Quantum Materials Database"}, "ground_state": {"method": "r²SCAN", "program": "dft", "energy_above_hull_meV_per_atom": 11, "magnetic_order": "ferromagnetic", "kind_of_order_is_decided_in_this_method": false}, "notes_on_the_results": {"notes": ["The plasma frequency is 0.98 eV in the ab plane and 0.44 along c, with a root mean square of 0.84.", "The resistivity times λ is 186 × 10⁻¹⁶ Ω m² in the ab plane and 1200 along c, with a harmonic mean of 259. A product of over 999 isn't given as a value, since it is only rough, and the k-mesh's noise can make it far too low.", "The mean plasma frequency is 0.62 eV for the majority spin and 0.56 eV for the minority spin, which add in squares. In these sums the two spins have 0.13 and 0.01 states per eV and atom, with root-mean-square velocities of 1.44 and 5.10 × 10⁵ m/s. With one relaxation time, the current's spin polarisation is 10%, in favour of the majority spin.", "In this method it has few carriers, whose number rests on a slight overlap of the bands, so these figures are only rough.", "The remaining notes are on the crystal's structure and ground state.", "The magnetic order is undecided, since the lowest states are too close to rank with confidence.", "r²SCAN puts europium's filled 4f states too high, which often closes a gap, and then makes its magnetic order unreliable. In that functional the crystal's electrons nearly fill whole bands, so the real one may well be a semiconductor."]}, "run_times": {"this_property": ["r²SCAN single point with band energies, 5 runs (8 atoms, 882 k-points, spin-polarised): from 25 s (bands at 449 k-points) to 59 s (bands at 320 k-points) on 16 vCPUs, summing to 3.3 min.", "BoltzTraP2, band interpolation and Boltzmann transport, 3 runs (8 atoms, 11 bands): from 6 s (69 irreducible k-points) to 11 s (449 irreducible k-points) on 4 vCPUs (AMD EPYC), summing to 27 s.", "Together these used 54 vCPU-minutes."]}}